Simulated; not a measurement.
{"formula": "Sr2AuGa", "space_group": "P2_1/m", "property": "orbital make-up of the electronic states", "method": {"name": "r²SCAN, with Löwdin's projections of the states", "program": "our DFT code", "known_error": "In our tests on 61 crystals, our DFT code and VASP agreed within 0.05 eV on a centre and 1 point on a share nine times in ten, but another choice of orbitals often changes a share by 10 to 60% of itself, and typically moves a centre by 0.1 eV, or by 0.3 for an early metal's d and 0.7 for a metal's p."}, "notes": ["Our DFT code projects the states on free atoms' orbitals, made orthogonal by Löwdin's method, and our own script averages over energy, so counts and shares are approximate.", "A shell's centre is the mean energy of the middle 80% of its filled states, over all its element's atoms, and its marks are the means around their 10% and 90% points. Its count includes its share of the bonds, so a formally empty shell has one too.", "Energies are from the Fermi level, and states are counted down to −12 eV, or −17 for Ga 4s and Ga 4p. A shell may have gaps between its marks, so its centre is a mean and needn't be a level. Weight in a distant band can pull a mark far out, and the centre too.", "Densities of states are of both spins, and are converged to about 5%, except beside narrow peaks and in dips. Those at the Fermi level are averaged over about 0.1 eV, so beside a steep edge they take in its tail.", "The rest of the states lies in shells that aren't named, such as most elements' outer s, or in no orbital, as between the atoms. Most metals' empty p shells aren't projected on, so their neighbours' counts and shares take in part of that weight.", "The empty d shell of Sr is projected on for the shares, and not for the counts.", "The d shell of Sr is wide enough to take in part of the neighbours' states, so its weight at the Fermi level can be too high.", "These states are calculated without spin–orbit coupling, which would split Au 5d."], "structure": {"cell": {"a": 6.004, "b": 4.679, "c": 8.965, "beta": 104.8}, "sites": [["Sr", "2e", 0.2107, 0.25, 0.4273], ["Sr", "2e", 0.7187, 0.25, 0.9286], ["Au", "2e", 0.1696, 0.25, 0.7773], ["Ga", "2e", 0.6612, 0.25, 0.2764]], "relaxed_in": "r²SCAN", "starting_structure": "a calculated one from the Alexandria database"}, "values": {"filled_shells": {"Au 5d": {"electrons_per_atom": 9.8, "centre_eV": -4.77, "lower_mark_eV": -5.1, "upper_mark_eV": -4.3}, "Ga 4s": {"electrons_per_atom": 1.6, "centre_eV": -5.93, "lower_mark_eV": -7.4, "upper_mark_eV": -2.5}, "Ga 4p": {"electrons_per_atom": 3.2, "centre_eV": -1.43, "lower_mark_eV": -4.7, "upper_mark_eV": -0.2}}, "states_at_the_fermi_level_per_eV_per_atom": 0.65, "mean_states_per_eV_per_atom_in_ranges_from_the_fermi_level": {"−1.5 to 0 eV": 0.55, "−0.3 to 0 eV": 0.78, "0 to 0.3 eV": 0.58, "0 to 1.5 eV": 0.68}, "shares_at_the_fermi_level_percent": {"Ga 4p": 44, "Sr 4d": 39, "Au 5d": 4, "Ga 4s": 1, "the rest": 12}, "states_at_the_fermi_level_per_eV_per_atom_of_its_element": {"Sr 4d": 0.5, "Au 5d": 0.091, "Ga 4s": 0.024, "Ga 4p": 1.15}}, "ground_state": {"method": "r²SCAN", "program": "our DFT code", "energy_above_hull_meV_per_atom": 50, "magnetic_order": "none"}, "notes_on_the_results": {"notes": ["Within 1.5 eV of the Fermi level the density of states, per eV and atom and averaged over about 0.1 eV, is highest (0.86) at −0.20 eV. Within 1.5 eV of the Fermi level it is lowest (0.38) at −1.25 eV."]}, "run_times": {"this_property": ["Our DFT code, r²SCAN single point with density of states, 2 runs (8 atoms, 192 k-points, 1,344-point k-mesh for the density of states): 35 s each on 16 vCPUs (AMD EPYC).", "Of these, the runs added for the analysis of the shells (methods run: r²SCAN) used 9.3 vCPU-minutes.", "Of these, the runs added for the analysis of the Fermi level (methods run: r²SCAN) used 9.3 vCPU-minutes.", "A calculation may also rest on runs that weren't added for it."]}}